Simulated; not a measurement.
{"reaction": "[Ir(H₂O)₆]³⁺ + C₂H₂N₃⁻ ⇌ [Ir(C₂H₃N₃)(OH)(H₂O)₄]²⁺ + H₂O", "what": "Binding of C₂H₂N₃⁻, to give Ir(III) with 1 × 1,2,4-triazole, at a net charge of +2", "ligand": {"name": "1,2,4-triazole", "as_a_neutral_molecule": "C₂H₃N₃", "SMILES_without_its_movable_protons,_and_with_its_donors_numbered": "c1[n:3]c[n-:1][n:2]1"}, "about": "An equilibrium in water at 25 °C and infinite dilution, of the sort that decides what wet etches, cleans and polishes dissolve and keep in solution. A complex here has one central atom, and is given in its lowest form found, with whatever number of bound waters that has. Ions and ligands are crossed to fill series, so many of these species would really precipitate, polymerise or react further, or form too slowly to be seen, and none of that is considered.", "series": ["Binding of C₂H₂N₃⁻, to give M(III) with 1 × 1,2,4-triazole, at a net charge of +2", "Binding of L, with a charge of −1, to give Ir(III) with 1 × L, at a net charge of +2", "Binding of C₂H₂N₃⁻, to give Ir(III) with n × 1,2,4-triazole, at a net charge of +3 − n"], "method": {"solvent": "There are two models of the water, both inside a continuum. The fuller one gives each solute 12 explicit outer waters, beyond any that are bound to its centre. The other has no outer waters. The continuum has no hydrogen bonds, and hydrates small or highly charged ions too weakly, so without outer waters a reaction that neutralises charge is often too favourable by many powers of ten.", "structures": "The learned potential OrbMol-v2, with a cheap continuum and corrections from DFT, searched the number of bound waters, the donors, the protons' places, the shape and the conformation. The lowest forms were then relaxed in B3LYP-D4 by PySCF, in C-PCM water with SMD's radii, with def2-SVP on H to F, def2-TZVP on heavier atoms (less the main groups' f functions), and diffuse functions on N, chalcogens and halogens. They were ranked by their free energy in ωB97M-V, the main method, less 8 kJ/mol for each bound water, which is our estimate of its gain from outer waters. The lowest was given outer waters, as were any close second and any likely form with one or two more bound waters, which may last only among outer ones. The lowest of those was then taken, by that method and the potential's vibrations, or by DFT's own where those were in doubt. It's used in every method. The model with no outer waters uses the form from which that cluster was begun, which needn't be its own lowest. Except under its clusters, a species is described below as it is with no outer waters.", "outer_waters": "The learned potential searched about 250 arrangements of the outer waters on that form, and B3LYP-D4 relaxed the whole of the likeliest cluster in which the solute keeps its protons and ligands. Its vibrations are from one-sided differences of DFT's forces, less the potential's estimate of their anharmonic error. A solute X has the chemical potential of X(H₂O)₁₂, less that of (H₂O)₁₂ at a twelfth of the liquid's concentration. One minimum so stands for the liquid's many arrangements. Bound waters may come off as it relaxes, which leaves more than 12 outer ones, and those further ones are subtracted at water's own chemical potential. The solute's conformation isn't searched again among the waters, so it may keep an inner hydrogen bond that they would really open. A free ligand, or an ion with only water's ligands, usually has the mean of two or three independent searches. Any CCSD(T) value with outer waters is ωB97M-V's, plus what CCSD(T) changes in the reaction without them, in which each proton is for this counted as H₃O⁺ less H₂O. There is none if a species has another form among the waters.", "free_energies": "All methods share the terms for nuclear motion: a rigid rotor with B3LYP-D4's unscaled harmonic vibrations, from differences of its forces, with Grimme's free-rotor entropy for modes under about 100 cm⁻¹. Small imaginary wavenumbers, which waters' nearly free turns often give, count as real. The terms include the spin's multiplicity and the symmetry number, which for a complex and its clusters is that of its donors on the nearest ideal polyhedron, halved if it's chiral and its ligand isn't. A linear complex has the whole molecule's, if that is larger. Other forms, conformers and orbital degeneracy aren't counted. Solutes are at 1 mol/L, and water is the pure liquid.", "energies": "Final energies are single points by PySCF, in the def2-TZVPD basis with density fitting, in SMD's continuum of water at 25 °C, with SMD18's radii for Br and I and at least 2 Å for each metal. Elements past Kr have def2's scalar-relativistic core potentials, and there is no other relativity, no spin–orbit coupling and no counterpoise correction. The second continuum is C-PCM, with 1.2 times the van der Waals radii (1.32 Å for H, and at least 2.4 Å for metals) and no surface tensions. The values in a vacuum are on the same structures. There most ions with two or more negative charges don't bind their last electrons, which only the basis holds in. CCSD(T) is a composite estimate of its basis limit in a vacuum, with ωB97M-V's solvation energy added: Hartree–Fock in quadruple zeta, MP2's correlation extrapolated from triple and quadruple zeta (both by PySCF), and Psi4's DLPNO-CCSD(T) less its local MP2 in triple zeta, with its normal cut-offs, but for a tight one on pairs and looser ones on triples. The bases are jun-cc-pV(n+d)Z for H, B to F and Al to Cl, cc-pwCVnZ for the d block, and aug-cc-pwCVnZ less its highest diffuse shell for the heavier p block, with core potentials from Cu on. The d block's outer cores and the heavier p block's d shells are correlated, and other cores are frozen. On 14 small reactions of ours, the local approximation was 0.014 eV (0.6% of their mean size) from canonical CCSD(T) on average, and at most 0.04 eV (3%), and bound every complex a little too weakly.", "water": "With outer waters, a water molecule's chemical potential is the step from (H₂O)₁₂ to (H₂O)₁₃, by the means of about 16 searches of each. Without them, it's that of one molecule in the continuum, at 55.34 mol/L.", "properties": "Charges, spins and Wiberg's bond orders are of ωB97M-V's orbitals in SMD, in intrinsic atomic orbitals that are built on the free atoms' Hartree–Fock orbitals. The frontier levels are that calculation's too, where the lowest empty one is often a diffuse state, and the dipole is about the centre of mass.", "tests": "Of 464 species that were searched again with twice the starts, 13 came out over 14 kJ/mol lower with outer waters, which is 2.5 powers of ten in a constant, and 13 as much higher. The largest fall was 25 kJ/mol. Of 925 searches of outer waters on ions that had several, 1 ended over 25 kJ/mol above their middle one, or the lower of two. Such a stray is left out, but wouldn't be noticed in a complex with a ligand, which nearly always has only one. In 189 reactions with no outer waters, ωB97M-V/def2-QZVPPD was 2.9 kJ/mol from the main method on average (4.2% of their free energies' mean size). In 189 reactions with no outer waters, ωB97M-V by Psi4 was 0.9 kJ/mol from the main method on average (1.3% of their free energies' mean size).", "runs": "The runs below include those on rival forms, whose warnings needn't apply to the forms that are used."}, "results": [{"model": "with 12 outer waters", "equation": "[Ir(H₂O)₆]³⁺ + C₂H₂N₃⁻ ⇌ [Ir(C₂H₃N₃)(OH)(H₂O)₄]²⁺ + H₂O", "known_error": "Against 553 binding constants that were measured, or follow from measured constants, ωB97M-V's values with 12 outer waters were 2.5 powers of ten off on average (50% of their mean size), with a mean error of +1.8. The other methods' average misses were: PBE0-D3(BJ) 3.3, r²SCAN-D4 2.9, CCSD(T) 2.5 (on 131). Between like-charged cases that differ only in the ion or the ligand, the 2741 changes were off by 67% of their measured mean size, and 92% of the 1754 of a power of ten or more had the right sign. Within one oxidation state, the 2708 changes were off by 67% of their measured mean size, and 92% of the 1736 of a power of ten or more had the right sign. The check of ωB97M-V, whose marks were 2 powers of ten, 50% and 85%, was missed. For the 270 with a ligand that we class, like this one, as binding by one donor, the mean error was +0.3, with a standard deviation of 1.9. For the 51 with this case's charges, the mean error was +0.3, with a standard deviation of 2.1. Too few have this ion or this ligand to give an error for those.", "scatter": "Independent searches of one solute's outer waters scatter by about 6 kJ/mol, which here is a standard deviation of about 1.3 in the value.", "log₁₀ K of binding": {"ωB97M-V": 17.9, "PBE0-D3(BJ)": 19.7, "r²SCAN-D4": 20.2, "CCSD(T)": 19.6}, "agreement": "The 4 methods agree in sign, and span 2.3, or 13% of ωB97M-V's value. They share the structures and the model of the water, whose errors aren't in that spread."}, {"model": "with no outer waters", "equation": "[Ir(H₂O)₆]³⁺ + C₂H₂N₃⁻ ⇌ [Ir(C₂H₃N₃)(OH)(H₂O)₄]²⁺ + H₂O", "known_error": "Against 553 binding constants that were measured, or follow from measured constants, ωB97M-V's values with no outer waters were 9.3 powers of ten off on average (185% of their mean size), with a mean error of +9.3. The other methods' average misses were: PBE0-D3(BJ) 10.0, r²SCAN-D4 10.1, LC-ωPBE-D3(BJ) 10.4, CCSD(T) 9.1 (on 188). Between like-charged cases that differ only in the ion or the ligand, the 2741 changes were off by 121% of their measured mean size, and 93% of the 1754 of a power of ten or more had the right sign. Within one oxidation state, the 2708 changes were off by 120% of their measured mean size, and 93% of the 1736 of a power of ten or more had the right sign. The check of ωB97M-V, whose marks were 2 powers of ten, 50% and 85%, was missed. For the 270 with a ligand that we class, like this one, as binding by one donor, the mean error was +6.9, with a standard deviation of 5.1. For the 51 with this case's charges, the mean error was +10.5, with a standard deviation of 5.4. Too few have this ion or this ligand to give an error for those.", "log₁₀ K of binding": {"ωB97M-V": 27.5, "PBE0-D3(BJ)": 30.2, "r²SCAN-D4": 30.7, "LC-ωPBE-D3(BJ)": 29.8, "CCSD(T)": 29.3}, "agreement": "The 5 methods agree in sign, and span 3.2, or 12% of ωB97M-V's value. They share the structures and the model of the water, whose errors aren't in that spread.", "in_another_continuum": {"ωB97M-V in C-PCM": 38.3}}], "free_energy's_parts_kJ_per_mol": {"ωB97M-V energy in a vacuum": -1561.6, "ωB97M-V SMD solvation": 1396.5, "B3LYP-D4 nuclear motion, with spin and symmetry": 7.9, "total with no outer waters": -157.2, "ωB97M-V change to the model with outer waters": 55.3, "total with 12 outer waters": -101.9}, "species": [{"species": "[Ir(H₂O)₆]³⁺", "spin": "singlet", "spins_tried": ["singlet"], "coordination_number": 6, "shape": "octahedral", "bonds_to_the_centre": [{"donor": "H₂O", "B3LYP-D4_lengths_Å": [2.059, 2.059, 2.06, 2.06, 2.06, 2.06], "ωB97M-V_bond_orders": [0.39, 0.39, 0.39, 0.39, 0.39, 0.39]}], "ωB97M-V_charges_e": {"Ir": 1.42, "H₂O, on average": 0.26}, "most_positive_proton": {"on": "O", "ωB97M-V_charge_e": 0.458, "B3LYP-D4_bond_length_Å": 0.976}, "ωB97M-V_levels_eV": {"highest filled": -10.728, "lowest empty": 0.213}, "ωB97M-V_dipole_D": 6.64, "ωB97M-V_SMD_solvation_energy_kJ_per_mol": -2016.6, "CCSD_T1_diagnostic": 0.0139, "B3LYP-D4_zero_point_energy_kJ_per_mol": 412.2, "B3LYP-D4_symmetric_stretch_of_the_bonds_to_the_centre_cm⁻¹": 523, "symmetry_number": 24, "searched": {"relaxations by the learned potential": 264, "constitutions ranked by DFT": 4, "forms that DFT began to relax": 5}, "its_clusters_with_outer_waters": [{"hydrogen_bonds_given_to_the_outer_waters": 12, "hydrogen_bonds_taken_from_them": 3, "ωB97M-V_charge_on_them_e": 0.99, "B3LYP-D4_bonds_to_the_centre_Å": {"H₂O": [2.054, 2.056, 2.067, 2.069, 2.071, 2.079]}, "ωB97M-V_chemical_potential_less_that_with_no_outer_waters_kJ_per_mol": -102.0}, {"hydrogen_bonds_given_to_the_outer_waters": 12, "hydrogen_bonds_taken_from_them": 2, "ωB97M-V_charge_on_them_e": 0.99, "B3LYP-D4_bonds_to_the_centre_Å": {"H₂O": [2.05, 2.05, 2.054, 2.073, 2.081, 2.084]}, "ωB97M-V_chemical_potential_less_that_with_no_outer_waters_kJ_per_mol": -105.2}, {"hydrogen_bonds_given_to_the_outer_waters": 12, "hydrogen_bonds_taken_from_them": 3, "ωB97M-V_charge_on_them_e": 1.0, "B3LYP-D4_bonds_to_the_centre_Å": {"H₂O": [2.056, 2.058, 2.064, 2.066, 2.076, 2.078]}, "ωB97M-V_chemical_potential_less_that_with_no_outer_waters_kJ_per_mol": -105.7}]}, {"species": "C₂H₂N₃⁻", "spin": "singlet", "ωB97M-V_most_negative_donor's_charge_e": -0.59, "ωB97M-V_levels_eV": {"highest filled": -8.718, "lowest empty": 1.542}, "ωB97M-V_dipole_D": 2.23, "ωB97M-V_SMD_solvation_energy_kJ_per_mol": -270.0, "CCSD_T1_diagnostic": 0.0133, "B3LYP-D4_zero_point_energy_kJ_per_mol": 122.0, "symmetry_number": 2, "searched": {"relaxations by the learned potential": 132, "constitutions ranked by DFT": 1, "forms that DFT began to relax": 1}, "its_clusters_with_outer_waters": [{"hydrogen_bonds_given_to_the_outer_waters": 0, "hydrogen_bonds_taken_from_them": 5, "ωB97M-V_charge_on_them_e": -0.41, "ωB97M-V_chemical_potential_less_that_with_no_outer_waters_kJ_per_mol": -3.3}, {"hydrogen_bonds_given_to_the_outer_waters": 0, "hydrogen_bonds_taken_from_them": 5, "ωB97M-V_charge_on_them_e": -0.39, "ωB97M-V_chemical_potential_less_that_with_no_outer_waters_kJ_per_mol": -5.6}, {"hydrogen_bonds_given_to_the_outer_waters": 0, "hydrogen_bonds_taken_from_them": 5, "ωB97M-V_charge_on_them_e": -0.4, "ωB97M-V_chemical_potential_less_that_with_no_outer_waters_kJ_per_mol": -9.1}]}, {"species": "[Ir(C₂H₃N₃)(OH)(H₂O)₄]²⁺", "spin": "singlet", "spins_tried": ["singlet"], "coordination_number": 6, "shape": "octahedral", "opposite_each_other": ["H₂O and H₂O", "H₂O and OH", "H₂O and ring N (like atom 1) of C₂H₃N₃"], "bonds_to_the_centre": [{"donor": "ring N (like atom 1) of C₂H₃N₃", "B3LYP-D4_lengths_Å": [2.001], "ωB97M-V_bond_orders": [0.53]}, {"donor": "OH", "B3LYP-D4_lengths_Å": [1.996], "ωB97M-V_bond_orders": [0.58]}, {"donor": "H₂O", "B3LYP-D4_lengths_Å": [2.067, 2.071, 2.107, 2.136], "ωB97M-V_bond_orders": [0.39, 0.37, 0.31, 0.28]}], "ωB97M-V_charges_e": {"Ir": 1.32, "C₂H₃N₃": 0.38, "H₂O, on average": 0.21, "OH": -0.55}, "the_ligands'_movable_protons_are_on": {"ring N (like atom 3)": 1}, "most_positive_proton": {"on": "O", "ωB97M-V_charge_e": 0.451, "B3LYP-D4_bond_length_Å": 0.975}, "ωB97M-V_levels_eV": {"highest filled": -9.259, "lowest empty": 0.404}, "ωB97M-V_dipole_D": 5.3, "ωB97M-V_SMD_solvation_energy_kJ_per_mol": -859.3, "CCSD_T1_diagnostic": 0.0157, "B3LYP-D4_zero_point_energy_kJ_per_mol": 471.3, "symmetry_number": 1, "searched": {"relaxations by the learned potential": 176, "constitutions ranked by DFT": 13, "forms that DFT began to relax": 9}, "B3LYP-D4_harmonic_wavenumbers_cm⁻¹": "36 58 78 95 116 124 141 160 162 169 195 202 210 222 270 296 305 362 420 444 463 501 587 605 626 627 676 698 704 774 780 793 822 873 902 927 977 984 1000 1091 1126 1164 1236 1356 1454 1555 1573 1591 1597 1600 1600 3290 3302 3413 3571 3669 3704 3714 3716 3746 3775 3779 3785", "B3LYP-D4_atoms_Å": "Ir 0.000 0.000 0.000; C 3.085 2.374 -1.100; N 3.067 1.632 -2.239; C 2.072 0.730 -2.105; N 1.514 0.927 -0.925; N 2.144 1.960 -0.287; H 3.782 3.187 -0.909; H 1.789 -0.020 -2.838; O 0.244 1.357 1.541; O -1.597 -0.968 0.977; O 1.413 -1.281 0.961; O -1.383 1.139 -0.882; O -0.226 -1.340 -1.564; H 3.687 1.731 -3.046; H -0.535 1.936 1.637; H 0.993 1.943 1.265; H -2.444 -0.508 0.836; H -1.490 -1.034 1.942; H 1.567 -1.050 1.894; H 1.154 -2.219 0.964; H -0.962 1.928 -1.255; H -0.564 -2.210 -1.281; H -0.884 -0.992 -2.196", "its_clusters_with_outer_waters": [{"hydrogen_bonds_given_to_the_outer_waters": 8, "hydrogen_bonds_taken_from_them": 4, "ωB97M-V_charge_on_them_e": 0.51, "B3LYP-D4_bonds_to_the_centre_Å": {"ring N (like atom 1) of C₂H₃N₃": [1.998], "OH": [2.042], "H₂O": [2.065, 2.078, 2.098, 2.111]}, "ωB97M-V_chemical_potential_less_that_with_no_outer_waters_kJ_per_mol": -64.0}], "the_first_cluster's_B3LYP-D4_atoms_Å": "Ir 0.000 0.000 0.000; C 2.764 2.560 -1.480; N 3.218 1.464 -2.141; C 2.405 0.446 -1.790; N 1.498 0.918 -0.952; N 1.716 2.252 -0.749; H 3.214 3.547 -1.555; H 2.485 -0.580 -2.137; O 0.199 1.427 1.497; O -1.600 -0.928 1.018; O 1.407 -1.244 0.935; O -1.367 1.189 -0.942; O -0.120 -1.399 -1.514; H 4.035 1.413 -2.795; H -0.668 1.702 1.975; H 0.591 2.228 1.096; H -2.360 -0.289 1.060; H -1.341 -1.151 1.971; H 1.670 -0.863 1.811; H 1.037 -2.153 1.166; H -0.993 2.074 -1.075; H -0.354 -2.330 -1.224; H -0.818 -1.120 -2.184; O 1.604 -0.083 3.352; H 2.356 0.164 3.912; H 1.263 0.741 2.950; O -1.955 2.096 2.728; H -2.084 1.520 3.515; H -2.653 1.817 2.093; O -1.965 -0.325 -3.050; H -1.861 0.390 -2.366; H -2.822 -0.763 -2.830; O 5.377 1.397 -3.861; H 5.137 1.178 -4.775; H 6.054 0.744 -3.622; O -0.796 -3.858 -0.784; H -0.675 -4.605 -1.419; H -1.763 -3.753 -0.630; O -3.395 1.034 0.671; H -4.259 0.897 0.256; H -2.729 1.217 -0.063; O -3.250 -2.898 -0.099; H -3.824 -3.294 0.575; H -2.702 -2.230 0.373; O -0.459 -5.943 -2.533; H -0.028 -5.689 -3.364; H 0.102 -6.649 -2.174; O -2.355 0.354 4.889; H -3.292 0.164 5.058; H -1.996 0.626 5.749; O 0.407 -3.574 1.626; H -0.081 -3.801 0.796; H -0.269 -3.275 2.257; O -4.284 -1.658 -2.331; H -5.005 -1.064 -2.072; H -4.003 -2.102 -1.496; O -0.849 -1.491 3.460; H -1.414 -0.931 4.039; H 0.044 -1.092 3.539"}], "run_times": ["a search by a learned potential (OrbMol-v2, with a cheap continuum), with single points by B3LYP-D4 in C-PCM water in PySCF, 3 runs (3 to 19 atoms): 18 to 113 s each on 8 vCPUs (AMD EPYC, Intel Xeon).", "relaxation of the likeliest forms by B3LYP-D4 in C-PCM water, in PySCF, 2 runs (19 to 23 atoms): 425 to 1,031 s each on 8 vCPUs (AMD EPYC).", "a search by a learned potential (OrbMol-v2, with a cheap continuum), with single points and forces by B3LYP-D4 in C-PCM water in PySCF, 2 runs (19 to 23 atoms): 163 to 644 s each on 8 vCPUs (AMD EPYC).", "relaxation of the likeliest forms by B3LYP-D4 in C-PCM water, in PySCF, 2 runs (3 to 7 atoms): 17 to 32 s each on 4 vCPUs (AMD EPYC).", "vibrations by B3LYP-D4 in C-PCM water, in PySCF, 2 runs (3 to 7 atoms): 5 to 80 s each on 4 vCPUs (AMD EPYC).", "def2-TZVPD single points in PySCF, in four functionals in SMD water, and in ωB97M-V also in C-PCM and a vacuum, 10 runs (3 to 23 atoms): 11 to 881 s each on 4 vCPUs (AMD EPYC, Intel Xeon).", "vibrations by B3LYP-D4 in C-PCM water, in PySCF, 2 runs (19 to 23 atoms): 270 to 592 s each on 16 vCPUs (AMD EPYC, Intel Xeon).", "a search of outer waters by a learned potential (OrbMol-v2, with a cheap continuum), 7 runs (43 to 59 atoms): 487 to 1,338 s each on 32 vCPUs (AMD EPYC, Intel Xeon).", "relaxation with outer waters by B3LYP-D4 in C-PCM water, in PySCF, 7 runs (43 to 59 atoms): 467 to 1,511 s each on 16 vCPUs (AMD EPYC, Intel Xeon).", "vibrations with outer waters by B3LYP-D4 in C-PCM water, in PySCF, 12 runs (43 to 59 atoms): 1,155 to 3,786 s each on 32 vCPUs (AMD EPYC, Intel Xeon).", "def2-TZVPD single points in PySCF, in three functionals in SMD water, 6 runs (43 to 55 atoms): 516 to 1,397 s each on 16 vCPUs (AMD EPYC).", "def2-TZVPD single points in PySCF, in three functionals in SMD water (59 atoms): 875 s on 32 vCPUs (AMD EPYC)."]}